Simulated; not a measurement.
{"material": "Sc₃RuC₄ on 3C-SiC(001)", "family": "contacts to silicon carbide", "design": {"semiconductor": "3C-SiC", "face": "(001)", "contact": "Sc3RuC4"}, "name": "Sc₃RuC₄ on 3C-SiC(001)", "semiconductor": "3C-SiC", "semiconductor_face": "(001)", "contact": "Sc3RuC4", "contact_structure": "relaxed from COD 4302610", "contact_space_group": "Immm", "spin": "none, so any magnetic order is left out", "terminating_element": null, "segregated_element": null, "method": "Periodic cells of alternating semiconductor and contact, each with two interfaces and its own orientation of the contact, which takes the strain. The learned potential PET-MAD chose each cell's endings and arrangement. Our DFT code then relaxed all but the semiconductor's middle in r²SCAN (PAW, 480 eV). A barrier joins r²SCAN's Fermi level to the bulk's HSE06 band edges through the electrostatic potential in that middle, with spin–orbit coupling in the valence edge. It and the interface energy are means of the cell's two interfaces. The interface energy is against the bulk semiconductor and the strained contact, whose strain energy is the learned potential's, at the chemical potentials given, which are in the middle of any range that is left free, and against the pure element for any added atoms. That with no reservoir has each cell at the potentials that favour it least, of those that the two crystals allow. A relaxation has settled once its forces are under 0.12 eV/Å and the next step promises under 0.03 eV, or once they are under 0.35 eV/Å and two steps have gained under 0.03 eV.", "check_against_measurements": {"summary": "This method failed its comparison with measurements on such contacts. Against 8 published barriers of cleanly laid or reacted contacts on bare 6H-SiC, it was 0.39 eV off (root mean square), and 0.18 eV too high on average. Seven more, on oxygen-covered 3C-SiC, were 0.71 eV too low. Over all 15, the difference between two contacts was 0.51 eV off, which is worse than the 0.41 eV of predicting none, and had the right sign in only 12 of 23 pairs that differ by 0.2 eV or more. Most compounds, and interface energies, are unchecked. The calculated gaps are 0.11 to 0.14 eV under the measured ones in Hara's thesis (Kyoto University). So these values are this method's, and aren't known to be a real contact's.", "properties": {}}, "notes": ["with one cell, the barrier is that of the arrangement found, and another search could give a different one", "every interface is clean and at 0 K; the search lets the outer 3 to 4 Å of each crystal mix, which for a reactive metal can take up most or all of the contact, as that may be only 11 Å thick", "the search is short and can miss the lowest arrangement, and the barriers have no image lowering or band bending", "the k-mesh is shifted to leave out the zone's centre, so states at a band's very edge aren't sampled; a negative barrier means that the Fermi level lies in the band, and its size is rough", "VASP supplied the band edges' small steps from the k-mesh to the true extrema, and the spin–orbit shift"], "electron_barrier_eV": 0.13, "hole_barrier_eV": 2.09, "hse06_band_gap_eV": 2.22, "interface_energy_J_per_m2": 1.52, "interface_energy_with_no_reservoir_J_per_m2": 2.76, "values_are": "means over the cells", "cells_without_a_result": 0, "barrier_standard_error_eV": 0.27, "barrier_standard_error_is": "from the 0.27 eV by which such a contact's cells usually scatter", "chemical_potentials_against_the_elements_eV": {"Si": -0.36, "C": -0.36, "Sc": -0.64, "Ru": -1.92}, "cells": [{"contact_face": "(101)", "contact_strains_percent": [2.0, -3.1], "area_angstrom2": 56.9, "formula": "C86Ru8Sc30Si60", "electron_barrier_eV": 0.13, "hole_barrier_eV": 2.09, "interface_energy_J_per_m2": 1.52, "k_mesh": [4, 4, 1], "largest_force_eV_per_angstrom": 0.293, "relaxation_settled": true, "thickest_mixed_layer_angstrom": 0.0, "contact_atoms": 70, "contact_atoms_over_3.6_angstrom_from_the_semiconductors": 50, "structure_from_the_learned_potential": {"lattice_angstrom": [[3.079, 6.157, 0.0], [-6.157, 6.157, 0.0], [-0.887, 2.21, 36.855]], "species": ["Sc", "Sc", "C", "C", "C", "C", "Ru", "Ru", "C", "C", "C", "C", "Sc", "Sc", "Sc", "Sc", "Sc", "Sc", "Si", "Si", "Si", "Si", "Si", "Si", "C", "C", "C", "C", "C", "C", "Si", "Si", "Si", "Si", "Si", "Si", "C", "C", "C", "C", "C", "C", "Si", "Si", "Si", "Si", "Si", "Si", "C", "C", "C", "C", "C", "C", "Si", "Si", "Si", "Si", "Si", "Si", "C", "C", "C", "C", "C", "C", "Si", "Si", "Si", "Si", "Si", "Si", "C", "C", "C", "C", "C", "C", "Si", "Si", "Si", "Si", "Si", "Si", "C", "C", "C", "C", "C", "C", "Si", "Si", "Si", "Si", "Si", "Si", "C", "C", "C", "C", "C", "C", "Si", "Si", "Si", "Si", "Si", "Si", "C", "C", "C", "C", "C", "C", "Si", "Si", "Si", "Si", "Si", "Si", "C", "C", "C", "C", "C", "C", "Si", "Si", "Si", "Si", "Si", "Si", "Sc", "Sc", "Sc", "Sc", "Sc", "Sc", "C", "C", "C", "C", "Ru", "Ru", "C", "C", "C", "C", "Sc", "Sc", "Sc", "Sc", "Sc", "Sc", "C", "C", "C", "C", "Ru", "Ru", "C", "C", "C", "C", "Sc", "Sc", "Sc", "Sc", "Sc", "Sc", "C", "C", "C", "C", "Ru", "Ru", "C", "C", "C", "C", "Sc", "Sc", "Sc", "Sc"], "cartesian_positions_angstrom": [[-2.323, 9.873, -15.092], [0.755, 6.794, -15.093], [-0.286, 1.654, -14.455], [-3.365, 4.733, -14.454], [-1.308, 2.676, -14.448], [-4.386, 5.754, -14.448], [-1.198, 4.842, -14.237], [-4.276, 7.922, -14.239], [0.946, 4.926, -13.736], [-2.132, 8.004, -13.736], [1.947, 3.899, -13.72], [-1.131, 6.978, -13.72], [-3.16, 12.102, -13.069], [-0.081, 9.023, -13.069], [-3.02, 6.115, -12.543], [0.059, 3.036, -12.544], [0.02, 6.082, -11.956], [-3.059, 9.16, -11.957], [-4.474, 4.659, -10.41], [-1.395, 1.58, -10.41], [-4.776, 7.687, -10.34], [-1.697, 4.608, -10.34], [-1.508, 7.676, -10.322], [1.571, 4.597, -10.322], [-1.554, 9.254, -9.288], [1.525, 6.176, -9.288], [-4.626, 6.157, -9.26], [-1.546, 3.079, -9.26], [-1.521, 6.15, -9.232], [-4.6, 9.228, -9.232], [-3.083, 12.308, -8.176], [-0.004, 9.23, -8.176], [-3.084, 6.171, -8.164], [-0.005, 3.094, -8.163], [-3.07, 9.239, -8.158], [0.009, 6.161, -8.158], [-0.004, 1.541, -7.096], [-3.083, 4.619, -7.095], [-0.003, 7.7, -7.085], [-3.081, 10.777, -7.085], [-3.074, 7.704, -7.082], [0.005, 4.627, -7.081], [-4.62, 7.698, -5.991], [-1.542, 4.62, -5.991], [-4.617, 4.62, -5.99], [-1.538, 1.542, -5.99], [-1.538, 7.697, -5.984], [1.541, 4.619, -5.984], [-1.54, 3.081, -4.905], [-1.54, 6.157, -4.903], [-1.539, 9.238, -4.903], [-4.618, 6.159, -4.905], [1.538, 3.079, -4.903], [1.539, 6.16, -4.903], [3.079, 6.157, -3.81], [0.0, 3.079, -3.81], [0.0, 6.157, -3.81], [0.0, 9.236, -3.81], [-3.079, 6.157, -3.81], [-3.079, 9.236, -3.81], [0.0, 1.539, -2.721], [0.0, 4.618, -2.721], [0.0, 7.696, -2.721], [-3.079, 4.618, -2.721], [-3.079, 7.696, -2.721], [-3.079, 10.775, -2.721], [-1.539, 10.775, -1.633], [-4.618, 7.696, -1.633], [1.539, 4.618, -1.633], [1.539, 7.696, -1.633], [-1.539, 4.618, -1.633], [-1.539, 7.696, -1.633], [-4.618, 6.157, -0.544], [1.539, 3.079, -0.544], [1.539, 6.157, -0.544], [-1.539, 3.079, -0.544], [-1.539, 6.157, -0.544], [-1.539, 9.236, -0.544], [0.0, 9.236, 0.544], [-3.079, 6.157, 0.544], [-3.079, 9.236, 0.544], [3.079, 6.157, 0.544], [0.0, 3.079, 0.544], [0.0, 6.157, 0.544], [-3.079, 4.618, 1.633], [-3.079, 7.696, 1.633], [-3.079, 10.775, 1.633], [0.0, 1.539, 1.633], [0.0, 4.618, 1.633], [0.0, 7.696, 1.633], [1.539, 7.696, 2.721], [-1.539, 4.618, 2.721], [-1.539, 7.696, 2.721], [-1.539, 10.775, 2.721], [-4.618, 7.696, 2.721], [1.539, 4.618, 2.721], [-1.539, 3.079, 3.81], [-1.539, 6.157, 3.81], [-1.539, 9.236, 3.81], [-4.618, 6.157, 3.81], [1.539, 3.079, 3.81], [1.539, 6.157, 3.81], [3.079, 6.161, 4.896], [-0.001, 3.074, 4.896], [0.0, 6.159, 4.892], [0.001, 9.231, 4.897], [-3.078, 6.158, 4.895], [-3.077, 9.228, 4.892], [-3.078, 10.767, 5.974], [-0.005, 4.62, 5.981], [-3.074, 4.618, 5.988], [-3.077, 7.694, 6.002], [-0.004, 7.69, 6.002], [0.002, 1.542, 6.007], [1.54, 4.607, 7.04], [-1.542, 10.772, 7.05], [-1.535, 4.621, 7.068], [-1.541, 7.681, 7.084], [-1.543, 1.542, 7.086], [-4.611, 7.695, 7.096], [1.55, 6.133, 8.129], [-1.526, 9.22, 8.145], [-4.605, 6.147, 8.16], [-1.538, 3.091, 8.176], [1.523, 3.094, 8.175], [-1.555, 6.156, 8.21], [-3.06, 9.364, 9.219], [0.027, 5.976, 9.229], [-3.06, 12.233, 9.231], [-3.071, 3.32, 9.247], [-0.03, 3.177, 9.304], [-3.118, 5.9, 9.318], [-1.483, 7.677, 10.817], [1.598, 4.598, 10.995], [1.546, 7.651, 11.443], [-1.518, 10.693, 11.526], [-4.452, 7.748, 11.981], [-1.372, 4.709, 12.044], [-2.386, 8.804, 12.638], [-0.344, 6.764, 12.657], [0.673, 5.759, 12.676], [-3.41, 9.798, 12.695], [-0.261, 8.877, 13.177], [2.813, 5.806, 13.201], [-1.17, 2.836, 13.372], [-0.154, 1.809, 13.381], [-4.25, 5.923, 13.384], [-3.227, 4.895, 13.412], [-2.215, 6.936, 14.025], [0.867, 3.844, 14.041], [-2.084, 10.127, 14.692], [0.982, 7.056, 14.684], [-1.989, 4.074, 15.267], [-5.067, 7.153, 15.263], [-0.938, 6.125, 15.865], [-4.015, 9.202, 15.864], [-3.021, 8.205, 15.869], [0.057, 5.129, 15.864], [-0.867, 8.275, 16.289], [2.214, 5.2, 16.277], [-1.786, 2.2, 16.698], [-4.864, 5.28, 16.697], [-3.864, 4.279, 16.703], [-0.786, 1.2, 16.7], [-2.814, 6.326, 17.282], [0.264, 3.248, 17.285], [-2.712, 9.509, 17.901], [0.369, 6.427, 17.901], [-2.608, 3.454, 18.515], [-5.686, 6.532, 18.514], [-1.557, 5.506, 19.095], [-4.635, 8.584, 19.094], [-3.638, 7.584, 19.097], [-0.559, 4.506, 19.096], [-1.48, 7.66, 19.51], [1.597, 4.58, 19.516], [0.677, 7.735, 19.925], [-2.402, 10.814, 19.926], [-1.407, 9.817, 19.928], [1.672, 6.738, 19.928], [-3.432, 5.705, 20.533], [-0.354, 2.626, 20.534], [-3.33, 8.886, 21.117], [-0.253, 5.809, 21.117]]}, "structure_relaxed_in_r2scan": {"lattice_angstrom": [[3.079, 6.157, 0.0], [-6.157, 6.157, 0.0], [-0.93, 2.194, 36.842]], "species": ["Sc", "Sc", "C", "C", "C", "C", "Ru", "Ru", "C", "C", "C", "C", "Sc", "Sc", "Sc", "Sc", "Sc", "Sc", "Si", "Si", "Si", "Si", "Si", "Si", "C", "C", "C", "C", "C", "C", "Si", "Si", "Si", "Si", "Si", "Si", "C", "C", "C", "C", "C", "C", "Si", "Si", "Si", "Si", "Si", "Si", "C", "C", "C", "C", "C", "C", "Si", "Si", "Si", "Si", "Si", "Si", "C", "C", "C", "C", "C", "C", "Si", "Si", "Si", "Si", "Si", "Si", "C", "C", "C", "C", "C", "C", "Si", "Si", "Si", "Si", "Si", "Si", "C", "C", "C", "C", "C", "C", "Si", "Si", "Si", "Si", "Si", "Si", "C", "C", "C", "C", "C", "C", "Si", "Si", "Si", "Si", "Si", "Si", "C", "C", "C", "C", "C", "C", "Si", "Si", "Si", "Si", "Si", "Si", "C", "C", "C", "C", "C", "C", "Si", "Si", "Si", "Si", "Si", "Si", "Sc", "Sc", "Sc", "Sc", "Sc", "Sc", "C", "C", "C", "C", "Ru", "Ru", "C", "C", "C", "C", "Sc", "Sc", "Sc", "Sc", "Sc", "Sc", "C", "C", "C", "C", "Ru", "Ru", "C", "C", "C", "C", "Sc", "Sc", "Sc", "Sc", "Sc", "Sc", "C", "C", "C", "C", "Ru", "Ru", "C", "C", "C", "C", "Sc", "Sc", "Sc", "Sc"], "cartesian_positions_angstrom": [[-2.297, 9.833, -15.105], [0.781, 6.755, -15.105], [-0.25, 1.63, -14.456], [-3.328, 4.709, -14.456], [-1.266, 2.646, -14.438], [-4.344, 5.726, -14.438], [-1.173, 4.81, -14.207], [-4.251, 7.889, -14.208], [0.962, 4.876, -13.735], [-2.117, 7.954, -13.735], [1.962, 3.876, -13.737], [-1.116, 6.955, -13.736], [-3.148, 12.063, -13.054], [-0.069, 8.984, -13.054], [-2.994, 6.064, -12.527], [0.085, 2.986, -12.527], [0.039, 6.062, -11.953], [-3.04, 9.141, -11.954], [-4.429, 4.644, -10.409], [-1.35, 1.566, -10.407], [-4.744, 7.696, -10.356], [-1.666, 4.618, -10.353], [-1.545, 7.639, -10.326], [1.535, 4.56, -10.326], [-1.556, 9.236, -9.295], [1.524, 6.158, -9.293], [-4.611, 6.148, -9.261], [-1.533, 3.07, -9.256], [-1.524, 6.143, -9.197], [-4.601, 9.22, -9.2], [-3.074, 12.295, -8.19], [0.001, 9.224, -8.189], [-3.084, 6.167, -8.156], [-0.003, 3.082, -8.156], [-3.067, 9.234, -8.151], [0.012, 6.156, -8.151], [-0.014, 1.524, -7.09], [-3.078, 4.612, -7.088], [0.006, 7.7, -7.08], [-3.082, 10.774, -7.074], [-3.066, 7.697, -7.063], [0.008, 4.616, -7.069], [-4.623, 7.691, -5.997], [-1.537, 4.62, -5.989], [-4.615, 4.618, -5.992], [-1.54, 1.538, -5.983], [-1.528, 7.698, -5.983], [1.541, 4.609, -5.98], [-1.538, 3.081, -4.9], [-1.541, 6.158, -4.898], [-1.54, 9.238, -4.898], [-4.617, 6.156, -4.902], [1.538, 3.066, -4.899], [1.539, 6.151, -4.898], [3.079, 6.157, -3.81], [0.0, 3.079, -3.81], [0.0, 6.157, -3.81], [0.0, 9.236, -3.81], [-3.079, 6.157, -3.81], [-3.079, 9.236, -3.81], [0.0, 1.539, -2.721], [0.0, 4.618, -2.721], [0.0, 7.696, -2.721], [-3.079, 4.618, -2.721], [-3.079, 7.696, -2.721], [-3.079, 10.775, -2.721], [-1.539, 10.775, -1.633], [-4.618, 7.696, -1.633], [1.539, 4.618, -1.633], [1.539, 7.696, -1.633], [-1.539, 4.618, -1.633], [-1.539, 7.696, -1.633], [-4.618, 6.157, -0.544], [1.539, 3.079, -0.544], [1.539, 6.157, -0.544], [-1.539, 3.079, -0.544], [-1.539, 6.157, -0.544], [-1.539, 9.236, -0.544], [0.0, 9.236, 0.544], [-3.079, 6.157, 0.544], [-3.079, 9.236, 0.544], [3.079, 6.157, 0.544], [0.0, 3.079, 0.544], [0.0, 6.157, 0.544], [-3.079, 4.618, 1.633], [-3.079, 7.696, 1.633], [-3.079, 10.775, 1.633], [0.0, 1.539, 1.633], [0.0, 4.618, 1.633], [0.0, 7.696, 1.633], [1.539, 7.696, 2.721], [-1.539, 4.618, 2.721], [-1.539, 7.696, 2.721], [-1.539, 10.775, 2.721], [-4.618, 7.696, 2.721], [1.539, 4.618, 2.721], [-1.539, 3.079, 3.81], [-1.539, 6.157, 3.81], [-1.539, 9.236, 3.81], [-4.618, 6.157, 3.81], [1.539, 3.079, 3.81], [1.539, 6.157, 3.81], [3.078, 6.161, 4.901], [-0.0, 3.079, 4.9], [0.0, 6.151, 4.895], [-0.001, 9.242, 4.9], [-3.078, 6.152, 4.899], [-3.078, 9.234, 4.895], [-3.08, 10.77, 5.977], [-0.003, 4.617, 5.987], [-3.07, 4.622, 6.002], [-3.084, 7.694, 5.983], [-0.006, 7.691, 5.974], [0.008, 1.546, 6.001], [1.536, 4.608, 7.059], [-1.547, 10.78, 7.064], [-1.525, 4.62, 7.099], [-1.545, 7.686, 7.063], [-1.551, 1.544, 7.065], [-4.603, 7.701, 7.101], [1.548, 6.14, 8.106], [-1.535, 9.224, 8.108], [-4.615, 6.151, 8.163], [-1.537, 3.074, 8.161], [1.533, 3.101, 8.204], [-1.537, 6.173, 8.204], [-3.03, 9.25, 9.222], [0.056, 6.19, 9.225], [-3.084, 12.429, 9.246], [-3.081, 3.18, 9.247], [-0.038, 2.912, 9.306], [-3.112, 6.0, 9.304], [-1.473, 7.662, 10.846], [1.606, 4.586, 10.846], [1.588, 7.607, 11.404], [-1.49, 10.681, 11.405], [-4.41, 7.764, 11.929], [-1.33, 4.686, 11.929], [-2.381, 8.812, 12.626], [-0.3, 6.735, 12.62], [0.7, 5.734, 12.623], [-3.38, 9.813, 12.62], [-0.233, 8.869, 13.092], [2.844, 5.791, 13.094], [-1.148, 2.804, 13.318], [-0.131, 1.789, 13.33], [-4.227, 5.883, 13.318], [-3.208, 4.869, 13.33], [-2.184, 6.92, 13.987], [0.895, 3.841, 13.987], [-2.064, 10.114, 14.626], [1.012, 7.037, 14.627], [-1.966, 4.055, 15.22], [-5.045, 7.133, 15.218], [-0.91, 6.116, 15.822], [-3.988, 9.196, 15.82], [-2.989, 8.194, 15.817], [0.091, 5.115, 15.816], [-0.824, 8.278, 16.128], [2.255, 5.2, 16.122], [-1.775, 2.168, 16.651], [-4.854, 5.246, 16.649], [-3.855, 4.245, 16.646], [-0.776, 1.166, 16.644], [-2.796, 6.307, 17.249], [0.283, 3.229, 17.25], [-2.708, 9.477, 17.862], [0.373, 6.396, 17.862], [-2.615, 3.406, 18.475], [-5.694, 6.484, 18.475], [-1.557, 5.467, 19.077], [-4.636, 8.546, 19.078], [-3.633, 7.548, 19.074], [-0.554, 4.469, 19.075], [-1.51, 7.594, 19.597], [1.567, 4.515, 19.602], [0.654, 7.678, 19.904], [-2.425, 10.757, 19.905], [-1.424, 9.755, 19.905], [1.654, 6.676, 19.906], [-3.446, 5.658, 20.503], [-0.367, 2.579, 20.504], [-3.346, 8.834, 21.098], [-0.27, 5.758, 21.098]]}}], "notes_on_the_results": {"notes": ["the search could add or remove atoms at the chemical potentials given, as if from a reservoir, and the interface energy includes what that gained; had the two crystals been their only source, with pure elements left over, the same cells would give 2.76 J/m², or less if those elements reacted in turn"]}, "run_times": ["structure search with the learned potential PET-MAD, 2 runs (184 to 216 atoms): 674 to 1,172 s each on 16 vCPUs (AMD EPYC, Intel Xeon).", "r²SCAN relaxation in our DFT code (184 atoms): 247 s on 16 vCPUs (AMD EPYC).", "r²SCAN single point in our DFT code (184 atoms): 416 s on 16 vCPUs (AMD EPYC)."]}